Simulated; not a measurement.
{"formula": "La3AgAl3Si2", "space_group": "P-62m", "property": "electric field gradients and quadrupole couplings", "method": {"name": "r²SCAN", "program": "dft", "known_error": "In our tests on 74 crystals, 83 quadrupole couplings of various elements lay typically 10% from the measured ones, and within 25% four times in five, though small ones can be far off."}, "notes": ["The gradients are for atoms at rest. Vzz is the tensor's principal value of largest size. A coupling is the size of eQVzz/h, for the isotope's tabulated quadrupole moment Q (Stone, IAEA, INDC(NDS)-0833, 2021)."], "caution": "Some of these results are doubtful; see the notes after them.", "values": {"sites": {"La": {"Vzz_1e21_V_per_m2": 6.03, "asymmetry": 0.0, "isotope": "139La", "quadrupole_coupling_size_MHz": 30.0, "highest_NQR_line_MHz": 6.43}, "Ag": {"Vzz_1e21_V_per_m2": -3.05, "asymmetry": 0.0}, "Al": {"Vzz_1e21_V_per_m2": 0.98, "asymmetry": 0.88, "Vzz_axis": "at right angles to c", "isotope": "27Al", "quadrupole_coupling_size_MHz": 3.49, "highest_NQR_line_MHz": 0.94}, "Si": {"Vzz_1e21_V_per_m2": -5.3, "asymmetry": 0.0}}}, "structure": {"cell": {"a": 7.274, "c": 4.49}, "sites": [["La", "3f", 0.4169, 0, 0], ["Ag", "1a", 0, 0, 0], ["Al", "3g", 0.7666, 0, 0.5], ["Si", "2d", "1/3", "2/3", 0.5]], "relaxed_in": "r²SCAN", "starting_structure": "a guess, made by putting other elements into a known structure and scaling its cell"}, "ground_state": {"method": "r²SCAN", "program": "dft", "energy_above_hull_meV_per_atom": 82, "magnetic_order": "none"}, "notes_on_the_results": {"notes": ["By Löwdin's projections, Al's p orbital along the axis of Vzz holds 0.67 electrons, and the two across it 0.78 each on average. These counts move charge from anions to cations, so they compare only between sites with like neighbours, and to about 0.03 electron. In our tests an imbalance of under 0.2 electron followed the gradient poorly.", "At La, Ag and Si, a coarser mesh of k-points may change the gradient by up to a quarter, or by 0.04 × 10²¹ V/m² where it is small.", "Where the asymmetry is near 1, Vzz's sign and axis say little."]}, "run_times": {"this_property": ["r²SCAN single point with electric field gradients (9 atoms, 2,178 k-points): 10 s on 16 vCPUs (AMD EPYC).", "r²SCAN single point with electric field gradients (9 atoms, 1,134 k-points): 31 s on 4 vCPUs (AMD EPYC).", "r²SCAN single point (9 atoms, 539 k-points): 20 s on 4 vCPUs (AMD EPYC).", "Together these used 6.1 vCPU-minutes."]}}